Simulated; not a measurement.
{"material": "amorphous Hf₅₀La₃₄Al₁₆ oxynitride with 21% N", "nominal_atomic_percent": {"Al": 6.19, "Hf": 19.35, "La": 13.16, "N": 12.87, "O": 48.42}, "how_its_cells_were_made": "The learned potential PET-MAD-S 1.6 cooled 6 melts of about 100 atoms (starting temperature 4400 to 4500 K) at 96 to 99 K/ps, with its pressure corrected to DFT's, to 45% of their starting temperature, and then to 300 K in a few ps. VASP, in r²SCAN+rVV10 without spin, then relaxed each glass's atoms and volume at 0 K. Springs kept the hot anions from pairing. So fast a quench leaves more disorder than a real glass has, and the composition may really crystallise or unmix.", "cell": "Number 3 of 6. One cell's values scatter about the glass's.", "atoms_in_the_cell": {"Al": 7, "Hf": 19, "La": 14, "N": 13, "O": 50}, "structure": {"method": "A learned potential's quench, last relaxed in r²SCAN+rVV10 by our DFT code.", "cubic_cell_side_angstrom": 11.331, "positions_angstrom": {"Al": [[9.99, 5.03, 8.93], [0.1, 7.67, 7.45], [5.63, 9.21, 2.1], [6.62, 7.51, 10.76], [10.25, 10.06, 4.93], [9.23, 8.12, 9.35], [0.41, 9.95, 2.12]], "Hf": [[4.11, 1.05, 2.71], [2.54, 8.33, 3.38], [0.82, 4.7, 6.34], [0.57, 2.7, 8.94], [3.0, 2.56, 5.59], [4.81, 8.95, 8.83], [6.58, 4.05, 10.28], [7.67, 2.36, 2.17], [1.86, 4.98, 3.43], [3.03, 10.09, 0.73], [8.68, 1.65, 9.96], [4.58, 10.3, 5.93], [6.7, 7.95, 4.74], [10.57, 7.36, 4.3], [7.1, 0.07, 4.35], [7.95, 5.83, 1.91], [7.72, 10.42, 7.42], [10.27, 3.61, 0.55], [3.44, 6.84, 5.94]], "La": [[4.41, 6.34, 1.2], [0.37, 6.86, 0.45], [3.5, 5.46, 9.21], [7.07, 6.23, 7.38], [2.74, 3.24, 0.6], [9.26, 4.15, 4.6], [5.31, 4.56, 4.15], [0.37, 1.54, 3.21], [1.31, 10.39, 6.72], [11.14, 10.48, 10.23], [3.44, 0.87, 8.84], [6.78, 2.55, 7.07], [8.78, 9.83, 1.56], [6.12, 0.04, 11.02]], "N": [[10.39, 9.22, 3.24], [8.07, 2.99, 0.21], [3.99, 10.28, 10.27], [11.11, 8.68, 5.9], [1.15, 9.2, 0.57], [6.14, 9.03, 6.54], [2.68, 2.2, 3.64], [3.2, 8.83, 5.27], [10.6, 2.02, 10.4], [6.86, 9.48, 3.42], [2.73, 4.81, 5.41], [0.95, 6.85, 3.12], [3.91, 8.53, 1.88]], "O": [[8.61, 10.55, 5.47], [3.49, 6.56, 3.76], [6.82, 5.91, 0.16], [0.39, 3.78, 4.51], [10.14, 6.79, 8.5], [5.42, 6.43, 5.56], [4.94, 7.42, 10.26], [4.99, 0.08, 4.22], [4.89, 2.99, 5.79], [2.41, 3.07, 9.61], [3.6, 10.06, 7.72], [6.4, 6.78, 2.87], [3.29, 0.72, 6.43], [1.58, 2.87, 7.05], [2.45, 5.95, 11.22], [9.82, 8.43, 10.97], [7.57, 7.56, 9.34], [1.51, 6.47, 7.24], [4.97, 10.8, 1.6], [4.72, 4.27, 11.02], [9.25, 9.56, 8.38], [6.4, 10.2, 9.02], [8.32, 4.51, 9.06], [6.67, 8.79, 0.64], [8.42, 1.0, 8.04], [8.54, 11.25, 10.83], [0.75, 3.93, 1.65], [7.37, 4.28, 2.89], [8.37, 7.37, 5.41], [10.65, 5.86, 5.71], [0.67, 8.95, 8.55], [4.18, 7.21, 7.78], [11.27, 0.17, 5.04], [5.52, 2.3, 2.18], [10.86, 0.01, 1.5], [9.7, 2.83, 2.43], [7.63, 0.39, 2.27], [10.72, 3.96, 7.72], [1.96, 10.35, 2.91], [9.6, 5.49, 0.7], [7.45, 4.44, 5.96], [2.94, 0.88, 0.94], [3.5, 4.53, 2.34], [11.23, 4.6, 10.16], [6.37, 2.08, 9.61], [5.7, 4.63, 8.51], [9.33, 6.14, 3.25], [6.32, 0.35, 6.36], [7.74, 2.01, 4.35], [1.16, 0.67, 8.74]]}}, "density": {"method": "The volume that VASP's r²SCAN+rVV10 gave after the learned potential's quench.", "known_error": "It was 4% from the measured density (root mean square) in 45 oxide glasses and dense films.", "g_per_cm3": 7.43}, "thermal_conductivity": {"method": "Calculated by the harmonic theory of Allen and Feldman, in r²SCAN+rVV10 without spin, by our plane-wave PAW DFT code. That relaxed the cell's atoms again at its volume, to 0.003 eV/Å, and found its force constants by perturbation theory, at 500 eV and Γ. They were interpolated to 4×4×4 wavevectors, with the long-ranged forces of the Born charges. A mode's diffusivity sums its couplings to the others by the heat flux, and we gave that sum's delta function a Gaussian's standard deviation of 1 meV, which is four spacings of the lower half of the modes. The modes have Bose–Einstein statistics, and the structure is frozen at every temperature. Anharmonicity, the long free paths of sound waves, any electrons' heat and a film's interfaces are left out.", "known_error": "It usually reads low, and it failed its check on films. For about 55 bulk oxide glasses at room temperature, it gave a median 0.8 of the measured value, and 0.65 to 1.1 for eight in ten. About a quarter of those were measured as diffusivities, which we multiplied by our own heat capacities. For 19 oxide and nitride films the median was 0.8 too, but that range was 0.5 to 1.6, and it predicted the changes between one laboratory's films no better than assuming none. In–Zn and In–Ga–Zn oxides read 0.45 to 0.75, and no oxide of Hf or Zr could be checked. Other temperatures are nearly unchecked, and the cold values can be much lower still, as Si₃N₄'s was at 100 K.", "at_300_k_w_per_m_k": 0.748, "along_x_y_and_z_at_300_k_w_per_m_k": [0.745, 0.738, 0.762], "by_temperature_w_per_m_k": {"100 K": 0.39, "150 K": 0.524, "200 K": 0.624, "250 K": 0.697, "300 K": 0.748, "400 K": 0.813, "500 K": 0.849, "600 K": 0.87}}, "dielectric_response": {"method": "Perturbation theory in r²SCAN+rVV10 by our DFT code, on a shifted 2×2×2 mesh, with the ions' part from the harmonic modes at Γ. One soft mode can dominate that part in a cell.", "known_error": "These weren't themselves checked against measurements. In 356 oxide cells both constants were a median 2% above those of a method in VASP, whose static constant erred by about 25% against measured oxides. That one was 1.6 to 1.8 times too high for five of nine films with much La or Zr, and only 0.4 to 0.6 of the four highest measured constants, those of Nb₂O₅, SrTa₂O₆, LaLuO₃ and a bismuth borate.", "electronic_dielectric_constant": 4.61, "static_dielectric_constant": 23.0, "mean_born_charges_e": {"Al": 2.72, "Hf": 4.61, "La": 4.21, "N": -3.02, "O": -2.53}}, "run_times": ["r²SCAN+rVV10 relaxation, perturbation theory with a field and Allen–Feldman sums in our DFT code (103 atoms): 918 s on 16 vCPUs (AMD EPYC)."]}